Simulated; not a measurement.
{"series": "A metal's adatom takes a ligand from the terrace and desorbs (the metal and its face: Mo on Mo(110); the element that it takes: Cl; the atoms of that element that it already has: 1; the atoms of that element on the cell's terrace: 6)", "what_changes": "its other ligands, which are O atoms", "about": "These values are gathered from the members' own records, and the series may have further members that aren't given here. A pair of members is compared in the methods that have both. The methods disagree on it if two put it in opposite orders, each by more than any stated margin, and it's otherwise too close to tell if one is within that margin. Signs are counted likewise. A percentage is null where the mean size is within the margin. Agreement between methods doesn't show that they're right.", "quantities": [{"quantity": "the barrier to the ligand's uptake, from the lowest earlier minimum, in eV", "methods_and_checks": ["Plane-wave PAW DFT on slabs in the DFT code, with no zero-point terms. A learned potential proposed the structures, r²SCAN+rVV10 converged them, and any other method is a single point on those. This sort of step hasn't been checked against measurements. In a related check of 14 measured bonds of H, O, Cl and I atoms to metals, r²SCAN+rVV10 overbound by a mean 12% (28% in the four with a halogen), where RPBE erred by 5%. RPBE has no dispersion term, so can put a state that dispersion binds, as it does a large adsorbed molecule, far too high. The methods' agreement is therefore also counted without it. Each member's path starts from just one arrangement. So a difference of several tenths of an eV, or as much as a barrier itself, may only reflect the side from which the ligand comes, or a missed path."], "members": [{"member": "1", "note": "Its own record lists a doubt. It counts from a form of the surface 0.13 eV below the prepared one. One of its adsorbed product's ligands still sits in a hollow of the terrace. Its path ends 0.16 eV above the lowest adsorbed product found. ", "r²SCAN+rVV10": 0.49, "rev-vdW-DF2": 0.37, "RPBE": 0.26}, {"member": "2", "note": "Its own record lists a doubt. It counts from a form of the surface 0.17 eV below the prepared one. One of its adsorbed product's ligands still sits in a hollow of the terrace.", "r²SCAN+rVV10": 0.13, "rev-vdW-DF2": 0.11, "RPBE": 0.14}], "agreement": {"margin": 0.03, "all methods but RPBE": {"on_each_member's_sign": {"agree": 2, "disagree": 0}, "on_each_pair's_order": {"agree": 1, "disagree": 0}}, "all methods": {"on_each_member's_sign": {"agree": 2, "disagree": 0}, "on_each_pair's_order": {"agree": 1, "disagree": 0}}, "rev-vdW-DF2 against r²SCAN+rVV10": {"on_each_member's_sign": {"agree": 2, "disagree": 0}, "on_each_pair's_order": {"agree": 1, "disagree": 0}, "mean_difference": -0.07, "mean_absolute_difference_as_percent_of_the_mean_size": 22.6, "mean_absolute_difference_in_changes_between_members_as_percent_of_their_mean_size": 27.8}, "RPBE against r²SCAN+rVV10": {"on_each_member's_sign": {"agree": 2, "disagree": 0}, "on_each_pair's_order": {"agree": 1, "disagree": 0}, "mean_difference": -0.11, "mean_absolute_difference_as_percent_of_the_mean_size": 38.7, "mean_absolute_difference_in_changes_between_members_as_percent_of_their_mean_size": 66.7}}}, {"quantity": "the reaction energy of the ligand's uptake, to the lowest adsorbed product found, in eV", "methods_and_checks": ["Plane-wave PAW DFT on slabs in the DFT code, with no zero-point terms. A learned potential proposed the structures, r²SCAN+rVV10 converged them, and any other method is a single point on those. This sort of step hasn't been checked against measurements. In a related check of 14 measured bonds of H, O, Cl and I atoms to metals, r²SCAN+rVV10 overbound by a mean 12% (28% in the four with a halogen), where RPBE erred by 5%. RPBE has no dispersion term, so can put a state that dispersion binds, as it does a large adsorbed molecule, far too high. The methods' agreement is therefore also counted without it."], "members": [{"member": "1", "note": "Its own record lists a doubt. It counts from a form of the surface 0.13 eV below the prepared one. One of its adsorbed product's ligands still sits in a hollow of the terrace.", "r²SCAN+rVV10": 0.22, "rev-vdW-DF2": 0.17, "RPBE": 0.08}, {"member": "2", "note": "Its own record lists a doubt. It counts from a form of the surface 0.17 eV below the prepared one. One of its adsorbed product's ligands still sits in a hollow of the terrace. r²SCAN+rVV10 chose that product, and in RPBE the path's end is lower.", "r²SCAN+rVV10": -0.12, "rev-vdW-DF2": -0.11, "RPBE": 0.04}], "agreement": {"margin": 0.03, "all methods but RPBE": {"on_each_member's_sign": {"agree": 2, "disagree": 0}, "on_each_pair's_order": {"agree": 1, "disagree": 0}}, "all methods": {"on_each_member's_sign": {"agree": 1, "disagree": 1}, "on_each_pair's_order": {"agree": 1, "disagree": 0}}, "rev-vdW-DF2 against r²SCAN+rVV10": {"on_each_member's_sign": {"agree": 2, "disagree": 0}, "on_each_pair's_order": {"agree": 1, "disagree": 0}, "mean_difference": -0.02, "mean_absolute_difference_as_percent_of_the_mean_size": 17.6, "mean_absolute_difference_in_changes_between_members_as_percent_of_their_mean_size": 17.6}, "RPBE against r²SCAN+rVV10": {"on_each_member's_sign": {"agree": 1, "disagree": 1}, "on_each_pair's_order": {"agree": 1, "disagree": 0}, "mean_difference": 0.01, "mean_absolute_difference_as_percent_of_the_mean_size": 88.2, "mean_absolute_difference_in_changes_between_members_as_percent_of_their_mean_size": 88.2}}}, {"quantity": "the desorption energy of the lowest adsorbed product found, in eV", "methods_and_checks": ["Plane-wave PAW DFT on slabs in the DFT code, with no zero-point terms. A learned potential proposed the structures, r²SCAN+rVV10 converged them, and any other method is a single point on those. This sort of step hasn't been checked against measurements. In a related check of 14 measured bonds of H, O, Cl and I atoms to metals, r²SCAN+rVV10 overbound by a mean 12% (28% in the four with a halogen), where RPBE erred by 5%. RPBE has no dispersion term, so can put a state that dispersion binds, as it does a large adsorbed molecule, far too high. The methods' agreement is therefore also counted without it."], "members": [{"member": "1", "note": "Its own record lists a doubt. One of its adsorbed product's ligands still sits in a hollow of the terrace.", "r²SCAN+rVV10": 4.87, "rev-vdW-DF2": 4.67, "RPBE": 2.67}, {"member": "2", "note": "Its own record lists a doubt. One of its adsorbed product's ligands still sits in a hollow of the terrace. r²SCAN+rVV10 chose that product, and in RPBE the path's end is lower.", "r²SCAN+rVV10": 5.08, "rev-vdW-DF2": 4.45, "RPBE": 2.15}], "agreement": {"margin": 0.03, "all methods but RPBE": {"on_each_member's_sign": {"agree": 2, "disagree": 0}, "on_each_pair's_order": {"agree": 0, "disagree": 1}}, "all methods": {"on_each_member's_sign": {"agree": 2, "disagree": 0}, "on_each_pair's_order": {"agree": 0, "disagree": 1}}, "rev-vdW-DF2 against r²SCAN+rVV10": {"on_each_member's_sign": {"agree": 2, "disagree": 0}, "on_each_pair's_order": {"agree": 0, "disagree": 1}, "mean_difference": -0.415, "mean_absolute_difference_as_percent_of_the_mean_size": 8.3, "mean_absolute_difference_in_changes_between_members_as_percent_of_their_mean_size": 204.8}, "RPBE against r²SCAN+rVV10": {"on_each_member's_sign": {"agree": 2, "disagree": 0}, "on_each_pair's_order": {"agree": 0, "disagree": 1}, "mean_difference": -2.57, "mean_absolute_difference_as_percent_of_the_mean_size": 51.6, "mean_absolute_difference_in_changes_between_members_as_percent_of_their_mean_size": 347.6}}}, {"quantity": "the reaction energy, to the product in the gas, in eV", "methods_and_checks": ["Plane-wave PAW DFT on slabs in the DFT code, with no zero-point terms. A learned potential proposed the structures, r²SCAN+rVV10 converged them, and any other method is a single point on those. This sort of step hasn't been checked against measurements. In a related check of 14 measured bonds of H, O, Cl and I atoms to metals, r²SCAN+rVV10 overbound by a mean 12% (28% in the four with a halogen), where RPBE erred by 5%. RPBE has no dispersion term, so can put a state that dispersion binds, as it does a large adsorbed molecule, far too high. The methods' agreement is therefore also counted without it."], "members": [{"member": "1", "note": "Its own record lists a doubt. It counts from a form of the surface 0.13 eV below the prepared one. One of its adsorbed product's ligands still sits in a hollow of the terrace.", "r²SCAN+rVV10": 5.08, "rev-vdW-DF2": 4.85, "RPBE": 2.75}, {"member": "2", "note": "Its own record lists a doubt. It counts from a form of the surface 0.17 eV below the prepared one. One of its adsorbed product's ligands still sits in a hollow of the terrace.", "r²SCAN+rVV10": 4.96, "rev-vdW-DF2": 4.33, "RPBE": 2.19}], "agreement": {"margin": 0.03, "all methods but RPBE": {"on_each_member's_sign": {"agree": 2, "disagree": 0}, "on_each_pair's_order": {"agree": 1, "disagree": 0}}, "all methods": {"on_each_member's_sign": {"agree": 2, "disagree": 0}, "on_each_pair's_order": {"agree": 1, "disagree": 0}}, "rev-vdW-DF2 against r²SCAN+rVV10": {"on_each_member's_sign": {"agree": 2, "disagree": 0}, "on_each_pair's_order": {"agree": 1, "disagree": 0}, "mean_difference": -0.43, "mean_absolute_difference_as_percent_of_the_mean_size": 8.6, "mean_absolute_difference_in_changes_between_members_as_percent_of_their_mean_size": 333.3}, "RPBE against r²SCAN+rVV10": {"on_each_member's_sign": {"agree": 2, "disagree": 0}, "on_each_pair's_order": {"agree": 1, "disagree": 0}, "mean_difference": -2.55, "mean_absolute_difference_as_percent_of_the_mean_size": 50.8, "mean_absolute_difference_in_changes_between_members_as_percent_of_their_mean_size": 366.7}}}]}